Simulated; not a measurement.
{"material": "amorphous Si₀.₉Sc₀.₁O₁.₉₅ on Si", "family": "amorphous insulators on silicon, germanium and other cubic channels", "design": {"channel": "Si", "host": "Si", "guest": "Sc", "share": 0.1, "nitrogen": 0}, "what": "one cell of amorphous Si₀.₉Sc₀.₁O₁.₉₅", "formula": "Sc4O76Si35", "method": "Quenched from the melt with the learned potential PET-MAD, which also gave the vibrations, and relaxed with its cell in r²SCAN (our DFT code). The gap with vibrations is from one snapshot, so its difference from the gap at rest is noisy. A gap is at Γ. It passes over one filled level for every 20 anions, and up to as many empty ones that are spread over fewer than ten atoms. The optical permittivity is from r²SCAN in VASP.", "check_against_measurements": {"summary": "This method failed its check, against internal photoemission from one group on 12 channels and photoemission from seven groups on silicon. Between channels, a change in the insulator's conduction edge over the channel's valence edge was 0.68 eV off (root mean square), where 0.5 was allowed and predicting no change gives 0.70. A change of insulator was 0.69 eV off for electrons, against 0.64, and 0.87 for holes, against 0.92. Without silica, both were about twice as far off as predicting no change. Against internal photoemission, the conduction edges of insulators other than silica lay 0.5 eV too low on silicon, on average, and 0.5 eV too high on germanium. Barriers for holes were 0.7 eV too high on average, and Al₂O₃'s and HfO₂'s on silicon 0.9 to 2.3 eV too high. Nine of the alloy channels weren't compared, SiGe among them. The channel's gap, which the barrier for electrons subtracts, is unchecked, as are the density, the permittivity and the bonds.", "properties": {}}, "caveats": ["By our own rule, a cell is partly crystallised if its cations' strongest Bragg peak is over half a perfect crystal's. Glassy ones have 0.15 to 0.4 of it, and some lie between.", "The hybrid's gaps of these glasses can miss those of real films by about 2 eV either way. Silica's is 9.9 eV against a measured 8.9 (Afanas'ev and Stesmans, 2000)."], "quench_ps": 13.8, "partly_crystallised": false, "density_g_cm3": 2.362, "optical_permittivity_zz": 2.296, "gap_ev": {"r2scan": 5.783, "hse06": 6.64, "dielectric_dependent_pbe0": 9.302, "dielectric_dependent_pbe0_with_vibrations": 9.036}, "cations": {"Sc": {"anions_around": 6.0, "median_bond_angstrom": 2.147}, "Si": {"anions_around": 4.029, "median_bond_angstrom": 1.623}}, "largest_force_left_ev_angstrom": 0.032, "structure_from_learned_potential": {"lattice_angstrom": [[11.887, 0.0, 0.0], [0.0, 11.887, 0.0], [0.0, 0.0, 11.887]], "sites_fractional": [["Si", 0.9651, 0.576, 0.5726], ["O", 0.481, 0.1801, 0.9771], ["O", 0.9046, 0.7465, 0.3365], ["O", 0.4654, 0.627, 0.562], ["O", 0.3226, 0.4675, 0.5261], ["O", 0.802, 0.8, 0.752], ["Si", 0.1473, 0.7602, 0.5207], ["Sc", 0.7065, 0.2774, 0.2137], ["O", 0.0088, 0.3053, 0.7007], ["Si", 0.7709, 0.2279, 0.4958], ["O", 0.3241, 0.5563, 0.9317], ["O", 0.0502, 0.2538, 0.4774], ["Si", 0.3512, 0.2158, 0.9849], ["Si", 0.4679, 0.8821, 0.7893], ["O", 0.385, 0.0977, 0.2894], ["O", 0.7398, 0.4035, 0.8998], ["O", 0.677, 0.6109, 0.8372], ["Si", 0.2549, 0.8551, 0.9182], ["O", 0.8468, 0.1697, 0.7541], ["O", 0.3473, 0.9773, 0.535], ["Si", 0.4666, 0.4353, 0.237], ["Si", 0.8736, 0.7479, 0.9797], ["O", 0.5606, 0.926, 0.2129], ["O", 0.0689, 0.8543, 0.2003], ["Si", 0.8004, 0.3148, 0.9856], ["Si", 0.2483, 0.6048, 0.8315], ["O", 0.9213, 0.6382, 0.9134], ["O", 0.7035, 0.2677, 0.3867], ["O", 0.9569, 0.8548, 0.953], ["O", 0.7588, 0.9399, 0.1387], ["O", 0.5376, 0.0557, 0.4734], ["O", 0.8048, 0.5661, 0.2618], ["O", 0.3066, 0.214, 0.1125], ["O", 0.4791, 0.3036, 0.466], ["Si", 0.2203, 0.9961, 0.5778], ["Si", 0.3352, 0.5889, 0.5793], ["O", 0.2032, 0.0318, 0.1555], ["O", 0.1116, 0.7989, 0.3977], ["O", 0.2922, 0.8642, 0.2602], ["Si", 0.3606, 0.3629, 0.4485], ["Si", 0.4063, 0.46, 0.981], ["O", 0.8567, 0.3248, 0.5384], ["Si", 0.2732, 0.1323, 0.2178], ["O", 0.7042, 0.214, 0.0091], ["O", 0.3007, 0.5776, 0.7108], ["O", 0.8424, 0.112, 0.4727], ["Si", 0.6065, 0.1412, 0.9423], ["Sc", 0.527, 0.1853, 0.3643], ["O", 0.0316, 0.461, 0.5458], ["O", 0.7296, 0.0019, 0.7017], ["Sc", 0.4353, 0.9011, 0.3261], ["Si", 0.5827, 0.6681, 0.3004], ["Si", 0.1774, 0.0833, 0.8234], ["Si", 0.6824, 0.745, 0.8043], ["O", 0.9177, 0.2844, 0.92], ["Si", 0.6632, 0.5121, 0.9278], ["O", 0.6305, 0.7317, 0.6732], ["O", 0.4959, 0.9865, 0.7026], ["Si", 0.9572, 0.2295, 0.802], ["Si", 0.8433, 0.9812, 0.4371], ["Si", 0.0163, 0.8764, 0.8326], ["O", 0.4143, 0.4701, 0.1154], ["Si", 0.0024, 0.6282, 0.8057], ["O", 0.1462, 0.9415, 0.8632], ["O", 0.6565, 0.1195, 0.2409], ["O", 0.0473, 0.6824, 0.5656], ["O", 0.0585, 0.1429, 0.836], ["O", 0.4768, 0.743, 0.324], ["O", 0.9551, 0.9563, 0.363], ["O", 0.5732, 0.8244, 0.8567], ["O", 0.8637, 0.7065, 0.1078], ["O", 0.6846, 0.6828, 0.3943], ["O", 0.3465, 0.344, 0.94], ["O", 0.6281, 0.1699, 0.8103], ["O", 0.1622, 0.8741, 0.5965], ["O", 0.5468, 0.5369, 0.2828], ["Si", 0.8157, 0.6483, 0.3734], ["O", 0.3708, 0.9162, 0.8813], ["O", 0.532, 0.4748, 0.9306], ["Si", 0.1973, 0.8969, 0.1723], ["O", 0.1182, 0.5614, 0.8337], ["O", 0.5446, 0.3229, 0.2264], ["O", 0.1778, 0.1923, 0.297], ["O", 0.7336, 0.9494, 0.3633], ["O", 0.2282, 0.8447, 0.0475], ["O", 0.9498, 0.9546, 0.7449], ["O", 0.8614, 0.5888, 0.4864], ["O", 0.2203, 0.0641, 0.6974], ["O", 0.4203, 0.7853, 0.7058], ["O", 0.6884, 0.2007, 0.602], ["O", 0.6501, 0.7068, 0.1808], ["O", 0.2702, 0.1356, 0.9049], ["O", 0.2671, 0.2681, 0.4798], ["Si", 0.1639, 0.1965, 0.4319], ["Si", 0.8307, 0.9136, 0.6836], ["O", 0.042, 0.7571, 0.7769], ["O", 0.8211, 0.3479, 0.1141], ["O", 0.5172, 0.849, 0.5224], ["O", 0.1586, 0.0694, 0.4835], ["Si", 0.7198, 0.1377, 0.7171], ["O", 0.9305, 0.5726, 0.705], ["Si", 0.5133, 0.7429, 0.611], ["Si", 0.6829, 0.9861, 0.2409], ["Si", 0.0064, 0.8371, 0.3211], ["Sc", 0.6376, 0.8749, 0.051], ["O", 0.7086, 0.5481, 0.0516], ["O", 0.6133, 0.0109, 0.9674], ["O", 0.2603, 0.6863, 0.5202], ["O", 0.8508, 0.9017, 0.5498], ["Si", 0.9886, 0.3336, 0.567], ["O", 0.7443, 0.7775, 0.9455], ["O", 0.2452, 0.7393, 0.8546], ["Si", 0.7597, 0.627, 0.1479], ["Si", 0.4816, 0.9764, 0.5649], ["O", 0.3594, 0.4093, 0.3182]]}, "structure_after_r2scan": {"lattice_angstrom": [[11.811, -0.19, -0.006], [-0.19, 12.028, 0.152], [-0.006, 0.152, 11.775]], "sites_fractional": [["Si", 0.9622, 0.5747, 0.577], ["O", 0.4844, 0.1882, 0.9714], ["O", 0.8997, 0.7465, 0.3398], ["O", 0.4606, 0.6319, 0.5645], ["O", 0.3248, 0.4668, 0.5258], ["O", 0.8043, 0.7978, 0.7507], ["Si", 0.1464, 0.7609, 0.5225], ["Sc", 0.7083, 0.2785, 0.2075], ["O", 0.0196, 0.3014, 0.6971], ["Si", 0.7772, 0.2235, 0.4907], ["O", 0.3276, 0.5547, 0.928], ["O", 0.056, 0.2635, 0.4709], ["Si", 0.3533, 0.2161, 0.9831], ["Si", 0.4692, 0.8826, 0.7898], ["O", 0.3871, 0.0973, 0.2927], ["O", 0.745, 0.4109, 0.8986], ["O", 0.674, 0.614, 0.8369], ["Si", 0.2561, 0.8536, 0.9198], ["O", 0.8534, 0.1646, 0.7502], ["O", 0.3454, 0.9883, 0.5348], ["Si", 0.4662, 0.4334, 0.2362], ["Si", 0.8718, 0.7466, 0.9815], ["O", 0.5603, 0.9245, 0.2099], ["O", 0.0669, 0.8511, 0.1989], ["Si", 0.8051, 0.3184, 0.9807], ["Si", 0.2453, 0.6056, 0.8335], ["O", 0.9158, 0.6377, 0.9182], ["O", 0.7085, 0.265, 0.3816], ["O", 0.9581, 0.8525, 0.9535], ["O", 0.7591, 0.9477, 0.1355], ["O", 0.5426, 0.0575, 0.4707], ["O", 0.797, 0.5656, 0.2673], ["O", 0.3122, 0.2113, 0.1127], ["O", 0.4837, 0.3063, 0.4682], ["Si", 0.2179, 0.9976, 0.5796], ["Si", 0.3295, 0.5883, 0.577], ["O", 0.204, 0.0296, 0.1601], ["O", 0.1073, 0.806, 0.4014], ["O", 0.2909, 0.8622, 0.2655], ["Si", 0.3639, 0.3618, 0.4528], ["Si", 0.4056, 0.4572, 0.978], ["O", 0.8613, 0.3209, 0.5371], ["Si", 0.2757, 0.1302, 0.2201], ["O", 0.7071, 0.2164, 0.0053], ["O", 0.2889, 0.5797, 0.7084], ["O", 0.8508, 0.1139, 0.4643], ["Si", 0.6072, 0.1427, 0.9401], ["Sc", 0.5278, 0.1894, 0.3644], ["O", 0.0308, 0.4654, 0.5469], ["O", 0.733, 0.9967, 0.7062], ["Sc", 0.4379, 0.8961, 0.3279], ["Si", 0.5782, 0.6668, 0.3022], ["Si", 0.178, 0.0812, 0.8257], ["Si", 0.6811, 0.7474, 0.8052], ["O", 0.9199, 0.2865, 0.9131], ["Si", 0.6637, 0.5121, 0.9273], ["O", 0.6264, 0.7415, 0.6725], ["O", 0.4992, 0.986, 0.7003], ["Si", 0.963, 0.2269, 0.8003], ["Si", 0.8448, 0.9842, 0.4317], ["Si", 0.0179, 0.8729, 0.8314], ["O", 0.4135, 0.4679, 0.1135], ["Si", 0.999, 0.627, 0.8112], ["O", 0.148, 0.9384, 0.864], ["O", 0.6524, 0.1218, 0.2345], ["O", 0.0441, 0.683, 0.5699], ["O", 0.0604, 0.1401, 0.8403], ["O", 0.4739, 0.7399, 0.3252], ["O", 0.9536, 0.9568, 0.3552], ["O", 0.5738, 0.8255, 0.8583], ["O", 0.8607, 0.7066, 0.1118], ["O", 0.6798, 0.6815, 0.3979], ["O", 0.3424, 0.3431, 0.9376], ["O", 0.6334, 0.1665, 0.8062], ["O", 0.1671, 0.8715, 0.5996], ["O", 0.5419, 0.5366, 0.2857], ["Si", 0.8103, 0.6468, 0.3781], ["O", 0.3729, 0.9163, 0.8811], ["O", 0.5329, 0.468, 0.9282], ["Si", 0.1976, 0.8956, 0.1751], ["O", 0.1136, 0.5622, 0.8433], ["O", 0.5471, 0.3267, 0.2252], ["O", 0.1825, 0.1905, 0.2985], ["O", 0.7312, 0.9552, 0.3608], ["O", 0.2311, 0.8465, 0.0507], ["O", 0.9559, 0.9522, 0.7409], ["O", 0.856, 0.5862, 0.4919], ["O", 0.2199, 0.0634, 0.6991], ["O", 0.4167, 0.7868, 0.7085], ["O", 0.6936, 0.1894, 0.5962], ["O", 0.6466, 0.7061, 0.1808], ["O", 0.2736, 0.1316, 0.9064], ["O", 0.2721, 0.2628, 0.4867], ["Si", 0.1653, 0.197, 0.4338], ["Si", 0.8335, 0.9129, 0.6822], ["O", 0.0416, 0.7551, 0.7791], ["O", 0.8273, 0.3503, 0.1098], ["O", 0.5056, 0.8532, 0.519], ["O", 0.15, 0.0712, 0.4889], ["Si", 0.725, 0.1309, 0.7154], ["O", 0.9279, 0.568, 0.7109], ["Si", 0.5073, 0.7478, 0.6115], ["Si", 0.6813, 0.9914, 0.2364], ["Si", 0.0027, 0.8381, 0.3208], ["Sc", 0.6382, 0.8765, 0.0495], ["O", 0.703, 0.547, 0.0548], ["O", 0.6058, 0.0137, 0.9691], ["O", 0.2557, 0.6843, 0.5146], ["O", 0.85, 0.9055, 0.5469], ["Si", 0.9942, 0.3354, 0.5641], ["O", 0.7431, 0.7778, 0.9465], ["O", 0.2455, 0.7377, 0.8609], ["Si", 0.7538, 0.6263, 0.1507], ["Si", 0.4798, 0.9805, 0.5625], ["O", 0.3586, 0.4024, 0.3186]]}, "run_times": ["r²SCAN and HSE06 on the channel's crystal in our DFT code (8 atoms): 26 s on 16 vCPUs (Intel Xeon).", "melt, quench and vibrations of the glass with PET-MAD, 6 runs (115 atoms): 929 to 3,135 s each on 4 vCPUs (AMD EPYC, Intel Xeon).", "r²SCAN relaxation of the glass in our DFT code, 6 runs (115 atoms): 183 to 496 s each on 16 vCPUs (AMD EPYC, Intel Xeon).", "levels of the glass in our DFT code, once with HSE06 and twice with dielectric-dependent PBE0, 6 runs (115 atoms): 244 to 432 s each on 16 vCPUs (AMD EPYC, Intel Xeon).", "melt and quench of the insulator on the channel with PET-MAD, 10 runs (231 atoms): 555 to 1,466 s each on 16 vCPUs (AMD EPYC, Intel Xeon).", "r²SCAN relaxation of the stack in our DFT code, 10 runs (231 atoms): 99 to 175 s each on 16 vCPUs (AMD EPYC, Intel Xeon)."]}